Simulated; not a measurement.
{"what": "The least recoil energy that knocks MoS off a surface, as in sputtering and in the ion step of plasma atomic layer etching", "surface": "bare Mo(110), then modified (added S: 6 in the cell, or 7.2 per nm²)", "kick": "It's given to the group MoS, led by its Mo, with ligands that it shared with its neighbours, along the outward normal. All its atoms get the same velocity, whereas a real collision usually hits one. Of a recoil of the Mo alone, only 75% would be the motion of the group as a whole, so its threshold could be quite different.", "series": "Other records change the material, its ending, the modifier, its coverage, the kicked atoms or the angle.", "method": "Born–Oppenheimer molecular dynamics in plane-wave PAW DFT, with r²SCAN in VASP, a cutoff of 400 eV and no dipole correction. It has a shifted 2×2 mesh, Gaussian smearing of 0.2 eV, whose free energy it follows, and the PAW files Mo and S.", "search": "The kicked atoms are given one common velocity, and the rest start still, at 0 K. Velocity Verlet moves them on VASP's forces, with no thermostat and a time step that keeps each move under about 0.1 Å. As bonds stretch, the electrons are solved again from spin-polarised starts, and a lower state is taken. A trial near the threshold then goes back to about where that state became the lower. The energy that it still gains is added to the outward motion of the kicked atoms and their ligands. A trial ends once the leading atom has turned back, or has come clear, with whatever it carries, by 2.5 Å more than the covalent radii's sum and at least 4 Å, or by 0.8 Å less once it's over the whole slab and pulled by under 0.2 eV/Å. One that does neither in 1.6 ps or 700 steps, or that nears the slab's next image, counts as not leaving. One that is clear counts as leaving if it has energy to spare. That is its kinetic energy along the normal, less the binding that remains and the numerical drift of the total energy, of which a hot molecule, or one with atoms that weren't kicked, is charged only its rise's share. The binding comes from the slab and the fragment calculated apart, each neutral and as it stands. Kicks are tried until one that takes it off and one that doesn't lie within 6%. That assumes that a stronger kick never does less, which can fail where the atom runs into others or can take them with it. Where that seemed likely, a weaker kick was tried too.", "limits": "This is one site and one direction, and counts only the first flight. What leaves is taken to be neutral, and the electrons stay in their lowest state that was found. Their total spin is free to change, which a real flight may be too quick for, and would then cost more. There are no vibrations, which would spread the threshold, and no spin–orbit coupling, which would lower it for a heavy open-shell atom. It isn't the ion energy at which sputtering begins, since an ion passes on only part of its energy, and that has to be turned outwards.", "check_against_measurements": "Three thresholds in r²SCAN were checked against electron-beam damage. A threshold's largest part is the energy to free an atom, which was checked by 24 elements' cohesive energies, without zero-point or spin–orbit terms. In r²SCAN those are a mean of 0.36 eV (6%) off, and the differences between elements 0.51 eV (25%), of which 94% have the right sign. The three thresholds meet the marks that were set beforehand, but those differences miss theirs, of 20%, so a comparison between elemental solids is rough. Mo's own cohesive energy is 5.70 eV, 16.5% under the measured one (Kittel, 2005). Its bonds to other elements weren't checked.", "slab": "Mo₆₀S₆, over 84 Å². The slab was cut from the bulk crystal, with 5 atomic layers. The lowest 2 are held at the bulk's places. The modified layer is the lowest, in r²SCAN+rVV10 in our DFT code, of those that learned potentials proposed after 11,731 trial structures. A plasma leaves a layer that is less ordered, and often thicker. Its lattice is r²SCAN+rVV10's, from our DFT code. Its free atoms were relaxed in r²SCAN in VASP, to a largest force of 0.03 eV/Å.", "threshold_in_r²SCAN": {"eV": 11.1, "between_eV": [10.98, 11.58], "found": "where the spare energy vanishes, by interpolation", "the_Mo_leaves_just_above_it_as": "MoS", "ratio_to_the_frozen_removal_energy": 1.09}, "the_kicked_atoms": {"about": "In r²SCAN, before the kick. Bonds are judged by distance, up to 1.25 times the covalent radii's sum, but none is counted between a compound's cations, and only one for an H on a non-metal. Bader's charges scatter by about 0.1 e between like atoms.", "kicked_mass_Da": 128.0, "depth_of_the_Mo_under_the_highest_atom_Å": 1.72, "bonds_to_the_rest_Å": {"Mo–Mo": [2.67, 2.68, 2.72, 2.72, 2.73, 2.74, 3.14, 3.14, 3.17, 3.19], "Mo–S": [3.14], "S–Mo": [2.38, 2.4, 3.14]}, "bonds_within_the_group_Å": {"Mo–S": [2.5]}, "in_the_way": "Going straight, a kicked Mo would pass 2.63 Å from S 43. They're 3.14 Å apart at rest, and their covalent radii sum to 2.59.", "Bader_charges_e": {"the_kicked_Mo": 0.26, "the_whole_group": -0.43, "mean_of_the_atoms_that_hold_it": {"Mo": 0.21, "S": -0.69}}}, "frozen_removal_energy": {"about": "The energy to take the kicked atoms far away with every atom frozen, theirs and the slab's, as single points on the r²SCAN structure. The slab and the free atoms are each neutral, and each the lowest that a few starting spins led to. The other methods start from r²SCAN's electronic states, and only rVV10 has long-range dispersion. Nothing relaxes, so it's more than a desorption energy.", "eV": {"r²SCAN": 10.22, "r²SCAN+rVV10": 10.83, "PBEsol": 11.78, "RPBE": 9.18}, "the_methods": "agree that it costs energy", "spread_eV": 2.6, "spread_%_of_r²SCAN's": 25.5, "moments_in_r²SCAN_μB": {"free MoS": 4, "the slab that is left": 0.1}}, "trials_in_r²SCAN": [{"kick_eV": 10.98, "outcome": "MoS comes clear, but would fall back", "after_fs": 361, "steps_calculated": 96, "highest_rise_of_the_group's_centre_Å": 5.12, "kinetic_energy_along_the_normal_eV": 0.14, "binding_that_remains_eV": 0.26, "spare_eV": -0.13, "gained_by_changes_of_spin_state_eV": 0.02, "drift_of_the_total_energy_%_of_the_kick": 0.1}, {"kick_eV": 11.58, "outcome": "MoS leaves", "after_fs": 274, "steps_calculated": 77, "highest_rise_of_the_group's_centre_Å": 5.36, "kinetic_energy_along_the_normal_eV": 0.83, "binding_that_remains_eV": 0.28, "spare_eV": 0.5, "gained_by_changes_of_spin_state_eV": 0.02, "drift_of_the_total_energy_%_of_the_kick": 0.5}, {"kick_eV": 14.6, "outcome": "MoS leaves", "after_fs": 179, "steps_calculated": 69, "highest_rise_of_the_group's_centre_Å": 5.54, "kinetic_energy_along_the_normal_eV": 3.95, "binding_that_remains_eV": 0.22, "spare_eV": 3.7, "gained_by_changes_of_spin_state_eV": 0.02, "drift_of_the_total_energy_%_of_the_kick": 0.2}], "the_slowest_flight_that_left": {"about": "In r²SCAN, after the kick of 11.58 eV. The rise, the kinetic energy and the pull are along the normal, for the centre of mass of the kicked atoms with any ligands that hung on them, less any that have broken away. Their moment is that within the PAW spheres, which hold only part of it.", "columns": ["fs", "rise_Å", "kinetic_energy_eV", "the_cell's_potential_energy_eV", "pull_back_eV_per_Å", "moment_μB"], "rows": [[13.98, 0.56, 9.6, 1.9, 5.13, 0.0], [27.99, 1.06, 7.26, 3.75, 4.12, 0.0], [43.03, 1.53, 5.64, 5.0, 2.77, 1.73], [60.42, 2.01, 4.48, 6.27, 2.28, 2.12], [84.27, 2.58, 3.22, 7.82, 2.0, 2.83], [108.74, 3.08, 2.36, 8.71, 1.46, 2.89], [134.19, 3.52, 1.8, 9.26, 1.06, 2.77], [167.7, 4.04, 1.36, 9.4, 0.72, 3.21], [205.92, 4.55, 1.07, 9.48, 0.43, 2.92], [244.14, 5.02, 0.91, 9.94, 0.27, 3.28]], "hardest_pull_eV_per_Å": 5.13, "at_a_rise_of_Å": 0.56, "as_MoS_comes_clear": {"angle_from_the_normal_deg": 18, "kinetic_energy_of_its_sideways_motion_eV": 0.09, "kinetic_energy_of_its_rotation_and_vibration_eV": 0.04, "kinetic_energy_of_the_slab_eV": 0.76, "largest_move_of_an_atom_of_the_slab_Å": 0.61}}, "tests_of_the_method": {"The frozen removal energy in r²SCAN on a shifted 4×4 mesh": {"eV": 10.21, "difference_eV": -0.01, "difference_%": -0.1}}, "structure": {"about": "In Å, with atoms counted from 0.", "cell": [[10.428, 0.0, 0.0], [-3.792, 8.044, 0.0], [0.0, 0.0, 24.6]], "symbols": ["Mo", "Mo", "Mo", "Mo", "Mo", "Mo", "Mo", "Mo", "Mo", "Mo", "Mo", "Mo", "Mo", "Mo", "Mo", "Mo", "Mo", "Mo", "Mo", "Mo", "Mo", "Mo", "Mo", "Mo", "Mo", "Mo", "Mo", "Mo", "Mo", "Mo", "Mo", "Mo", "Mo", "Mo", "Mo", "Mo", "Mo", "Mo", "Mo", "Mo", "Mo", "Mo", "S", "S", "Mo", "Mo", "Mo", "Mo", "Mo", "Mo", "Mo", "Mo", "Mo", "Mo", "Mo", "Mo", "Mo", "Mo", "Mo", "Mo", "Mo", "Mo", "S", "S", "S", "S"], "positions": [[-0.474, 4.692, 2.0], [0.0, 7.373, 2.0], [1.422, 0.67, 2.0], [1.896, 3.352, 2.0], [2.37, 6.033, 2.0], [4.266, 2.011, 2.0], [4.74, 4.692, 2.0], [5.214, 7.373, 2.0], [6.636, 0.67, 2.0], [7.11, 3.352, 2.0], [-2.844, 6.033, 2.0], [-0.948, 2.011, 2.0], [0.948, 5.362, 4.223], [5.214, 0.0, 4.223], [2.844, 1.341, 4.223], [3.318, 4.022, 4.223], [3.792, 6.703, 4.223], [5.688, 2.681, 4.223], [6.162, 5.362, 4.223], [0.0, 0.0, 4.223], [8.058, 1.341, 4.223], [-1.896, 4.022, 4.223], [-1.422, 6.703, 4.223], [0.474, 2.681, 4.223], [2.37, 6.038, 6.424], [6.635, 0.667, 6.485], [5.211, 7.378, 6.43], [-2.845, 6.034, 6.478], [1.427, 0.661, 6.422], [0.001, 7.376, 6.48], [3.798, 6.702, 8.739], [8.055, 1.352, 8.625], [-0.001, -0.003, 8.724], [-1.412, 6.675, 8.61], [2.848, 1.341, 8.727], [5.207, 0.008, 8.621], [5.213, 7.375, 10.895], [-0.938, 2.004, 10.86], [1.427, 0.654, 10.873], [0.004, 7.362, 10.864], [4.268, 2.009, 10.9], [6.634, 0.663, 10.874], [0.694, 2.211, 12.608], [7.902, 1.721, 12.611], [4.266, 2.016, 6.424], [8.531, -3.355, 6.485], [7.107, 3.356, 6.43], [-0.949, 2.012, 6.478], [3.323, -3.361, 6.422], [1.897, 3.354, 6.48], [5.694, 2.68, 8.739], [9.95, -2.67, 8.625], [1.895, -4.025, 8.724], [0.485, 2.653, 8.61], [4.744, -2.681, 8.727], [7.103, -4.014, 8.623], [7.109, 3.353, 10.896], [0.958, -2.018, 10.86], [3.323, -3.369, 10.873], [1.902, 3.341, 10.866], [6.163, -2.009, 10.9], [8.529, -3.36, 10.876], [3.121, 4.389, 12.62], [5.023, 0.355, 12.618], [2.589, -1.812, 12.608], [6.005, 5.744, 12.611]], "held_atoms": [0, 1, 2, 3, 4, 5, 6, 7, 8, 9, 10, 11, 12, 13, 14, 15, 16, 17, 18, 19, 20, 21, 22, 23], "kicked_atoms": [36, 65], "direction_of_the_kick": [0, 0, 1], "moves_of_over_0.2_Å_by_the_end_of_the_trial_at_11.58_eV": {"Mo 36": [0.06, 0.36, 5.53], "Mo 41": [-0.1, 0.07, 0.18], "S 42": [0.05, -0.23, 0.12], "Mo 57": [0.13, -0.12, -0.34], "Mo 59": [-0.14, -0.04, 0.17], "Mo 61": [-0.07, -0.1, -0.22], "S 63": [-0.15, 0.16, 0.2], "S 64": [-0.52, 0.31, -0.05], "S 65": [0.04, 0.49, 4.84]}}, "run_times": ["r²SCAN relaxation in VASP (66 atoms): 1,075 s on 32 vCPUs (AMD EPYC).", "single point in VASP (r²SCAN), 7 runs (64 to 66 atoms): 381 to 1,220 s each on 32 vCPUs (AMD EPYC, Intel Xeon).", "single points of a free atom or molecule in VASP, in several spin states (r²SCAN), 4 runs (2 atoms): 224 to 466 s each on 16 vCPUs (AMD EPYC, Intel Xeon).", "a leg of a r²SCAN trajectory in VASP, 10 runs (66 atoms): 1,161 to 6,506 s each on 32 vCPUs (AMD EPYC, Intel Xeon).", "single points in VASP (r²SCAN, r²SCAN+rVV10, PBEsol, RPBE), 2 runs (64 to 66 atoms): 301 to 380 s each on 32 vCPUs (AMD EPYC).", "single points of a free atom or molecule in VASP, in several spin states (r²SCAN, r²SCAN+rVV10, PBEsol, RPBE) (2 atoms): 323 s on 16 vCPUs (Intel Xeon).", "r²SCAN single point in VASP, with Bader's charges by critic2 (66 atoms): 489 s on 32 vCPUs (AMD EPYC)."]}